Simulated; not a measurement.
{"formula": "CsRbGeS3", "space_group": "C2/m", "property": "effective masses", "method": {"name": "r²SCAN+rVV10 without spin–orbit coupling or phonons, as the bare bands' conductivity masses, averaged over each edge's carriers at 300 K", "program": "The DFT code and BoltzTraP2 26.3.1", "known_error": "We have no test on bands as narrow as its holes', whose masses depend strongly on the functional, and whose real carriers often hop as small polarons, while in our tests the electrons' masses of 12 semiconductors were 8% off HSE06's."}, "notes": ["A carrier's mass is the harmonic mean over directions.", "The distance to the next band is the least at one k-point, among the states within 0.1 eV of the edge.", "Coordinates of k are in the reciprocal axes of the conventional cell.", "The remaining notes are on the crystal's structure and ground state.", "The gap in r²SCAN+rVV10 is typically 20 to 30% too narrow, by our tests."], "values": {"electron_mass_mₑ": 1.4, "electron_masses_by_direction_mₑ": {"at 16° from [101]": 0.97, "along b": 1.3, "at 6° from [10−1]": 3.4}, "electron_density_of_states_mass_mₑ": 1.5, "effective_density_of_conduction_states_at_300_K_per_cm3": 4.6e+19, "conduction_bottom_at": "zone-boundary point k = (1, 0, −0.5)", "distance_to_the_next_conduction_band_eV": 0.67, "hole_mass_mₑ": 3.9, "hole_masses_by_direction_mₑ": {"along b": 2.9, "at 5° from the normal to the bc plane": 4.6, "at 5° from c": 4.8}, "hole_density_of_states_mass_mₑ": 3.8, "effective_density_of_valence_states_at_300_K_per_cm3": 1.9e+20, "valence_top_at": "Γ", "distance_to_the_next_valence_band_eV": 0.0}, "structure": {"cell": {"a": 13.601, "b": 7.005, "c": 9.866, "beta": 126.31}, "sites": [["Cs", "4i", 0.1996, 0, 0.8181], ["Rb", "4i", 0.4198, 0, 0.6424], ["Ge", "4i", 0.1207, 0, 0.1866], ["S", "4g", 0, 0.2394, 0], ["S", "4i", 0.116, 0, 0.401], ["S", "4i", 0.2987, 0, 0.2379]], "relaxed_in": "r²SCAN+rVV10", "starting_structure": "a calculated one, made by putting other elements into a structure from the Materials Project or the Crystallography Open Database and relaxing it with the learned potential PET-OMat"}, "ground_state": {"method": "r²SCAN+rVV10", "program": "dft", "energy_above_hull_meV_per_atom": 0, "magnetic_order": "none"}, "run_times": {"this_property": ["r²SCAN+rVV10 single point with band energies, 5 runs (12 atoms, 30 k-points): from 10 s (bands at 46 k-points) to 38 s (bands at 320 k-points) on 16 vCPUs (Intel Xeon), summing to 1.9 min.", "BoltzTraP2, band interpolation and Boltzmann transport (12 atoms, 7 bands, 504 irreducible k-points): 4 s on 4 vCPUs (Intel Xeon).", "Together these used 31 vCPU-minutes."]}}